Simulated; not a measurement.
{"formula": "C4H10Cu2I2N2", "space_group": "C2/c", "property": "electric field gradients and quadrupole couplings", "method": {"name": "r²SCAN+rVV10", "program": "dft", "known_error": "In our tests on 74 crystals, 83 quadrupole couplings of various elements lay typically 10% from the measured ones, and within 25% four times in five, though small ones can be far off."}, "notes": ["The gradients are for atoms at rest. Vzz is the tensor's principal value of largest size. A coupling is the size of eQVzz/h, for the isotope's tabulated quadrupole moment Q (Stone, IAEA, INDC(NDS)-0833, 2021). A site's number counts its element's sites in the structure's order.", "Spin–orbit coupling is left out, which can move the gradients at and beside I. In our tests it moved some heavy elements' by next to nothing, and Bi's in Bi₂Se₃ by over half.", "Our tests had no ²H, and no ¹⁴N in a molecule. Where water or a CH₃, NH₃ or NH₄ group turns, a measured coupling is an average, and can be far smaller.", "The remaining notes are on the crystal's structure and ground state.", "r²SCAN binds monovalent Cu in halides too weakly against divalent Cu and the metal, by 0.3 to 0.5 eV for each Cu atom in our tests against measurement. So it makes the real CuCl, CuBr and CuI unstable, and halides with less Cu too stable.", "r²SCAN+rVV10 puts Cu's and Ag's filled d levels too high, so such a compound's gap is typically 0.6 to 1.1 eV too narrow, and can close."], "caution": "Some of these results are doubtful; see the notes after them.", "structure": {"cell": {"a": 8.979, "b": 15.137, "c": 6.935, "beta": 104.13}, "sites": [["N", "8f", 0.1661, 0.1661, 0.4924], ["H", "8f", -0.0224, 0.248, 0.4941], ["H", "8f", 0.1202, 0.3914, 0.5018], ["H", "8f", 0.1331, 0.2559, 0.7051], ["H", "8f", 0.1292, 0.3283, 0.291], ["H", "8f", 0.133, 0.1563, 0.3421], ["Cu", "8f", 0.078, 0.0588, 0.6179], ["C", "8f", 0.1029, 0.2507, 0.5426], ["C", "8f", 0.1646, 0.3303, 0.4535], ["I", "8f", 0.2192, 0.0786, 1.0023]], "relaxed_in": "r²SCAN+rVV10", "starting_structure": "a measured one from the Crystallography Open Database"}, "values": {"sites": {"N": {"Vzz_1e21_V_per_m2": -7.68, "asymmetry": 0.14, "isotope": "14N", "quadrupole_coupling_size_MHz": 3.8, "highest_NQR_line_MHz": 2.98}, "H1": {"Vzz_1e21_V_per_m2": 2.67, "asymmetry": 0.04, "isotope": "2H", "quadrupole_coupling_size_MHz": 0.185, "highest_NQR_line_MHz": 0.141}, "H2": {"Vzz_1e21_V_per_m2": 2.67, "asymmetry": 0.05, "isotope": "2H", "quadrupole_coupling_size_MHz": 0.184, "highest_NQR_line_MHz": 0.141}, "H3": {"Vzz_1e21_V_per_m2": 2.64, "asymmetry": 0.05, "isotope": "2H", "quadrupole_coupling_size_MHz": 0.182, "highest_NQR_line_MHz": 0.139}, "H4": {"Vzz_1e21_V_per_m2": 2.69, "asymmetry": 0.06, "isotope": "2H", "quadrupole_coupling_size_MHz": 0.186, "highest_NQR_line_MHz": 0.142}, "H5": {"Vzz_1e21_V_per_m2": 3.36, "asymmetry": 0.12, "isotope": "2H", "quadrupole_coupling_size_MHz": 0.232, "highest_NQR_line_MHz": 0.181}, "Cu": {"Vzz_1e21_V_per_m2": -5.12, "asymmetry": 0.2, "Vzz_axis": "towards a neighbouring N", "isotope": "63Cu", "quadrupole_coupling_size_MHz": 27.3, "highest_NQR_line_MHz": 13.7}, "C1": {"Vzz_1e21_V_per_m2": 2.54, "asymmetry": 0.24}, "C2": {"Vzz_1e21_V_per_m2": 2.56, "asymmetry": 0.31}, "I": {"Vzz_1e21_V_per_m2": 28.2, "asymmetry": 0.86, "isotope": "127I", "quadrupole_coupling_size_MHz": 468, "highest_NQR_line_MHz": 127}}}, "ground_state": {"method": "r²SCAN+rVV10", "program": "dft", "energy_above_hull_meV_per_atom": 152, "magnetic_order": "none"}, "notes_on_the_results": {"notes": ["By Löwdin's projections, Cu's d orbitals hold 9.88 electrons, and dxy + dx²−y² − (dxz + dyz)/2 − dz² is −0.01, with z along the axis of Vzz. These counts move charge from anions to cations, so they compare only between sites with like neighbours, and to about 0.03 electron. A positive imbalance makes Vzz more positive, but uneven p orbitals, which aren't counted, often outweigh it.", "Where the asymmetry is near 1, Vzz's sign and axis say little.", "The remaining notes are on the crystal's structure and ground state.", "Its volume ends 6% smaller than in the measured structure from which it began."]}, "run_times": {"this_property": ["r²SCAN+rVV10 single point with electric field gradients (40 atoms, 96 k-points): 22 s on 16 vCPUs (AMD EPYC).", "r²SCAN+rVV10 single point (40 atoms, 96 k-points): 29 s on 16 vCPUs (AMD EPYC).", "Together these used 14 vCPU-minutes."]}}